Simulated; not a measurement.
{"formula": "FeSb2S4", "space_group": "Pnma", "property": "relaxed structure and ground state", "method": {"name": "optB86b-vdW", "program": "VASP 6.6.1", "in_general": "The crystal is relaxed with density functional theory in VASP, a plane-wave PAW code, using optB86b-vdW, a nonlocal van der Waals functional, with spin. DFT starts from a learned potential's guess (PET-MAD or PET-OMat) where that lies near the starting structure, and from the starting structure too where the guess goes far. A few collinear magnetic orders are tried wherever a moment survives, and the relaxation keeps the starting symmetry unless such an order lowers it. All this is at 0 K, for perfectly ordered crystals, without zero-point energy, spin–orbit coupling or a Hubbard U. VASP gives the energies, forces and stresses, and our own optimiser moves the atoms and the cell, with the stress corrected for the finite cutoff."}, "values": {"volume_Å3_per_atom": 19.64, "density_g_per_cm3": 5.17, "band_gap_eV": 0.17, "least_direct_gap_eV": 0.54, "magnetic_order": "none"}, "structure": {"cell": {"a": 11.179, "b": 3.626, "c": 13.565}, "sites": [["Fe", "4c", 0.1685, 0.25, 0.1587], ["Sb", "4c", 0.0322, 0.25, 0.6096], ["Sb", "4c", 0.3511, 0.25, 0.418], ["S", "4c", 0.0959, 0.25, 0.3096], ["S", "4c", 0.2158, 0.25, 0.7166], ["S", "4c", 0.268, 0.25, 0.0133], ["S", "4c", 0.4394, 0.25, 0.5975]], "relaxed_in": "optB86b-vdW", "starting_structure": "a measured one from the Crystallography Open Database", "before_relaxation": {"space_group": "Pnma", "cell": {"a": 11.401, "b": 3.758, "c": 14.148}, "sites": [["Fe", "4c", 0.1834, 0.25, 0.1652], ["Sb", "4c", 0.0388, 0.25, 0.6145], ["Sb", "4c", 0.3554, 0.25, 0.4371], ["S", "4c", 0.078, 0.25, 0.3158], ["S", "4c", 0.1955, 0.25, 0.7298], ["S", "4c", 0.2764, 0.25, 0.0055], ["S", "4c", 0.4506, 0.25, 0.5954]]}}, "measured": ["Measured at an unlisted temperature: a = 11.401 Å, b = 3.758 Å and c = 14.148 Å (Lemoine et al., Acta Crystallographica C, 1991; COD 9011372). The relaxed volume is 9.3% smaller. In the measured cell, the relaxed fractional coordinates put every atom within 0.30 Å of its measured place. One Fe atom's 6 nearest S in the measured crystal lie at a mean of 2.53 Å, and in the relaxed one the same atoms lie at a mean of 2.31 Å. One Sb atom's 3 nearest S in the measured crystal lie at a mean of 2.48 Å, and in the relaxed one the same atoms lie at a mean of 2.54 Å. Either the calculation or the measurement may be at fault, since published coordinates are often much less sure than the cell."], "notes_on_the_results": {"notes": ["Relaxed FeSb₂S₄: space group Pnma, 28 atoms in the primitive cell, 19.64 Å³ per atom, 5.17 g/cm³", "Neighbours: Fe has 6 S at 2.20 to 2.36 Å [FeS₆ octahedron, angles 79 to 102°]. Sb1 has 5 S (1 at 2.51, 2 at 2.56 and 2 at 3.16 Å) [SbS₃ trigonal pyramid; 1 more S at 3.39 Å]. Sb2 has 6 S (3 at 2.59 to 2.63 and 3 at 2.97 to 3.21 Å) [2 more S at 3.36 Å]. S1 has 1 Fe at 2.20 Å and 3 Sb (2 at 2.56 and 1 at 3.21 Å). S2 has 2 Fe at 2.36 Å and 1 Sb at 2.51 Å. S3 has 1 Fe at 2.26 Å and 4 Sb (2 at 2.59 and 2 at 3.16 Å). S4 has 2 Fe at 2.33 Å (102° apart) and 3 Sb (1 at 2.63 and 2 at 2.97 Å). The shortest Sb–Sb distance is 3.56 Å, Fe–Fe 3.63 Å and Fe–Sb 3.70 Å.", "Elemental Fe couldn't be calculated in optB86b-vdW, so there is no formation energy.", "Magnetism: no moments.", "This is the lowest state found from 15 collinear starts. With each relaxed and with the full k-points, this state lies 292 meV per Fe below parallel spins.", "Band gap (optB86b-vdW): 0.17 eV, indirect, from Γ to a point near k = (0.39, 0.47, 0.06). The least direct gap is 0.54 eV, at a point near k = (0, 0.07, 0). Here k is in the reciprocal axes of the conventional cell."]}, "run_times": {"this_calculation": ["The learned potential PET-OMat, first guess at the structure, which DFT may not use (28 atoms): 8 s on 4 vCPUs (Intel Xeon).", "VASP, optB86b-vdW single point, 20 runs: from 3.0 min (28 atoms, 8 k-points, spin-polarised, light settings) to 54 min (56 atoms, 24 k-points, spin-polarised, light settings) on 32 vCPUs, summing to 6.6 h.", "The learned potential PET-OMat, finite-difference Hessian to precondition DFT's relaxation, 11 runs: from 12 s to 25 s (both of those: 56 atoms) on 4 vCPUs, summing to 3.1 min.", "VASP, optB86b-vdW relaxation, 10 runs: from 13 min (28 atoms, 20 k-points, 4 steps) to 9.9 h (56 atoms, 12 k-points, spin-polarised, 17 steps) on 32 vCPUs, summing to 27 h.", "VASP, optB86b-vdW relaxation, unconverged (28 atoms, 40 k-points, spin-polarised, 26 steps): 6.8 h on 32 vCPUs (AMD EPYC).", "VASP, optB86b-vdW single point with band energies (28 atoms, 48 k-points, bands at 148 k-points): 40 min on 32 vCPUs (Intel Xeon).", "Together these used 1300 vCPU-hours."]}}